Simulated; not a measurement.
{"formula": "CsTiCl3", "space_group": "C2/m", "property": "electronic permittivity and Born charges", "method": {"name": "HSE06 perturbation theory, with the ions held, on the structure from r²SCAN+U+rVV10 (U = 1.4 eV on Ti), in its magnetic order and averaged over that order's domains", "program": "dft", "known_error": "In our tests of HSE06 on 15 magnetic insulators, beside four in which it gave no value or didn't finish, the electronic permittivity was typically 6% from the measured one, and no crystal's mean error was much over 10%, except in two compounds of Eu, whose values were 20 and 51% too high."}, "notes": ["The indices and the reflectance, at normal incidence, hold well below the gap and above the vibrations, and the polarisability is by Clausius and Mossotti's relation. A single permittivity is a mean over directions, and the single index and the reflectance follow from the mean electronic permittivity. The principal indices are listed lowest first, and the birefringence is their spread.", "Tensors have x along a and y in the plane of a and b, and a Born tensor is that of the atom at its site's listed position, with a row for each direction of the field. An element's sites are numbered in the structure's order.", "The structure's stability wasn't tested in HSE06.", "The remaining notes are on the crystal's structure and ground state.", "In our tests on five chlorides and bromides, the gap in r²SCAN with a U was up to 1.5 eV too narrow.", "r²SCAN+U+rVV10 can choose the wrong magnetic order, or give one to a crystal that really has none.", "With a U, an order of the d orbitals can distort a crystal far more than it really does."], "structure": {"cell": {"a": 12.568, "b": 7.193, "c": 12.31, "beta": 90.12}, "sites": [["Cs", "4i", 0.333, 0, 0.1226], ["Cs", "4i", 0.3334, 0, 0.6267], ["Ti", "2a", 0, 0, 0], ["Ti", "2c", 0, 0, 0.5], ["Ti", "4i", 0.0004, 0, 0.2523], ["Cl", "4i", 0.1614, 0, 0.8741], ["Cl", "4i", 0.1628, 0, 0.3766], ["Cl", "8j", 0.0802, 0.2442, 0.1276], ["Cl", "8j", 0.0802, 0.2445, 0.6245]], "relaxed_in": "r²SCAN+U+rVV10 (U = 1.4 eV on Ti)", "starting_structure": "a calculated one from the Materials Project"}, "values": {"electronic_permittivity": 3.07, "refractive_index": 1.75, "principal_refractive_indices": [1.683, 1.69, 1.878], "birefringence": 0.195, "reflectance_below_the_gap": 0.075, "electronic_polarisability_Å3_per_formula_unit": 13.6, "electronic_permittivity_tensor": [[2.83, 0, 0], [0, 2.86, 0], [0, 0, 3.53]], "born_charges_e": [{"site": "Cs1", "mean": 1.41, "tensor": [[1.46, 0, 0.01], [0, 1.47, 0], [0, 0, 1.29]]}, {"site": "Cs2", "mean": 1.4, "tensor": [[1.43, 0, 0.01], [0, 1.47, 0], [0.01, 0, 1.28]]}, {"site": "Ti1", "mean": 2.12, "tensor": [[1.37, 0, -0.03], [0, 1.35, 0], [0, 0, 3.66]]}, {"site": "Ti2", "mean": 1.71, "tensor": [[1.49, 0, 0.07], [0, 1.51, 0], [0.21, 0, 2.12]]}, {"site": "Ti3", "mean": 1.57, "tensor": [[1.51, 0, -0.09], [0, 1.57, 0], [-0.22, 0, 1.62]]}, {"site": "Cl1", "mean": -1.05, "tensor": [[-1.23, 0, -0.02], [0, -0.71, 0], [0.02, 0, -1.22]]}, {"site": "Cl2", "mean": -1.03, "tensor": [[-1.2, 0, -0.01], [0, -0.71, 0], [-0.03, 0, -1.18]]}, {"site": "Cl3", "mean": -1.06, "tensor": [[-0.85, -0.21, 0.04], [-0.2, -1.13, 0.04], [0.04, 0.06, -1.2]]}, {"site": "Cl4", "mean": -1.04, "tensor": [[-0.85, -0.19, 0.01], [-0.17, -1.14, 0.01], [0.02, 0.02, -1.14]]}]}, "ground_state": {"method": "r²SCAN+U+rVV10", "program": "dft", "energy_above_hull_meV_per_atom": 0, "magnetic_order": "antiferromagnetic"}, "notes_on_the_results": {"notes": ["The remaining notes are on the crystal's structure and ground state.", "The crystal's relaxation began in space group P6_3/mmc with 10 atoms in the primitive cell, and didn't keep that symmetry."]}, "run_times": {"this_property": ["HSE06 single point, with its SCF unconverged (40 atoms, 4 k-points, spin-polarised): 3.6 min on 16 vCPUs (Intel Xeon).", "HSE06 single point (40 atoms, 4 k-points, spin-polarised): 81 min on 16 vCPUs (Intel Xeon).", "HSE06 DFPT permittivity and Born charges with their ground state, with its SCF unconverged (40 atoms, 4 k-points, spin-polarised): 2.5 min on 32 vCPUs (Intel Xeon).", "HSE06 DFPT permittivity and Born charges with their ground state (40 atoms, 4 k-points, spin-polarised): 2.6 h on 32 vCPUs (Intel Xeon).", "Together these used 107 vCPU-hours."]}}